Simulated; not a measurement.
{"material": "amorphous Si₀.₆Hf₀.₄O₁.₂₂N₀.₅₂ on 4H-SiC", "family": "amorphous insulators on GaN and silicon carbide", "design": {"channel": "4H-SiC", "host": "Si", "guest": "Hf", "share": 0.4, "nitrogen": 0.3}, "what": "one cell of amorphous Si₀.₆Hf₀.₄O₁.₂₂N₀.₅₂", "formula": "Hf17N22O51Si25", "method": "Quenched from the melt with the learned potential PET-MAD, which also gave the vibrations, and relaxed with its cell in r²SCAN (our DFT code). The gap with vibrations is from one snapshot, so its difference from the gap at rest is noisy. A gap is at Γ. It passes over one filled level for every 20 anions, and up to as many empty ones that are spread over fewer than ten atoms. The optical permittivity is from r²SCAN in VASP.", "check_against_measurements": {"summary": "Barriers for holes were compared with 18 photoemission values from three groups, mostly of simple oxides on GaN. A change of insulator within one group's values was 0.63 eV off, against 1.03 eV for predicting no change, but among the metal oxides alone it was hardly better than predicting no change. Barriers for electrons failed the same check (1.6 eV off, no better than no change), and oxynitrides, the interface's own dipole and the other properties are unchecked.", "properties": {"barrier for holes": {"bar": "missed, with an error in a change of 0.63 eV, where 0.5 was allowed and predicting no change gives 1.03", "least_change_taken_as_resolved": "0.65 eV"}}, "failed": {"barrier for electrons": "an error in a change of 1.63 eV, against a bar of 0.50 and 1.60 for predicting no change"}}, "known_limit": "Against 12 measured cases on GaN and SiC, ten of this method's conduction edges were within about 0.8 eV, as often high as low. MgO's was about 3 eV too low, and that of an oxide of Al and Ti 1.5 eV too high. So a change in the barrier for electrons between insulators was no better than predicting none.", "caveats": ["By our own rule, a cell is partly crystallised if its cations' strongest Bragg peak is over half a perfect crystal's. Glassy ones have 0.15 to 0.4 of it, and some lie between.", "The hybrid's gaps of these glasses can miss those of real films by about 2 eV either way. Silica's is 9.9 eV against a measured 8.9 (Afanas'ev and Stesmans, 2000), and MgO's barriers on GaN are 2.3 eV for holes and 0.1 for electrons, against a measured 1.2 and 2.8 (Supardan and colleagues, 2019)."], "quench_ps": 13.8, "partly_crystallised": false, "density_g_cm3": 4.919, "optical_permittivity_zz": 3.293, "gap_ev": {"r2scan": 3.715, "hse06": 4.685, "dielectric_dependent_pbe0": 5.921, "dielectric_dependent_pbe0_with_vibrations": 5.866}, "cations": {"Hf": {"anions_around": 6.059, "median_bond_angstrom": 2.126}, "Si": {"anions_around": 4.0, "median_bond_angstrom": 1.661}}, "largest_force_left_ev_angstrom": 0.047, "structure_from_learned_potential": {"lattice_angstrom": [[11.806, 0.0, 0.0], [0.0, 11.806, 0.0], [0.0, 0.0, 11.806]], "sites_fractional": [["N", 0.3717, 0.954, 0.1151], ["O", 0.455, 0.2042, 0.837], ["O", 0.6423, 0.5757, 0.7407], ["N", 0.2837, 0.135, 0.2544], ["Si", 0.8979, 0.6437, 0.9771], ["Si", 0.3333, 0.6845, 0.7575], ["Hf", 0.2421, 0.0929, 0.6293], ["Si", 0.5179, 0.9417, 0.1333], ["N", 0.0197, 0.9717, 0.2748], ["O", 0.4422, 0.6304, 0.8188], ["O", 0.8754, 0.8098, 0.5582], ["Si", 0.5128, 0.3017, 0.7565], ["O", 0.8383, 0.2269, 0.6411], ["O", 0.8275, 0.7521, 0.025], ["Hf", 0.5108, 0.2292, 0.0753], ["Si", 0.5767, 0.6264, 0.8521], ["Hf", 0.9586, 0.1758, 0.5469], ["O", 0.8758, 0.5647, 0.4307], ["O", 0.769, 0.9343, 0.1467], ["Hf", 0.1728, 0.0315, 0.3475], ["O", 0.5737, 0.245, 0.6439], ["Hf", 0.8198, 0.4377, 0.5327], ["O", 0.7596, 0.9772, 0.3549], ["Si", 0.3303, 0.1613, 0.8827], ["O", 0.8282, 0.3278, 0.1957], ["N", 0.6877, 0.3659, 0.4462], ["Hf", 0.1081, 0.3891, 0.4321], ["O", 0.1508, 0.5245, 0.1044], ["O", 0.3067, 0.6227, 0.6369], ["O", 0.879, 0.9661, 0.7398], ["N", 0.0923, 0.1167, 0.9084], ["O", 0.231, 0.3835, 0.2636], ["O", 0.6133, 0.347, 0.8327], ["Hf", 0.768, 0.2674, 0.7954], ["O", 0.225, 0.6716, 0.8402], ["N", 0.6374, 0.1283, 0.485], ["N", 0.8278, 0.5701, 0.8807], ["O", 0.7827, 0.4178, 0.7033], ["O", 0.1824, 0.0027, 0.5091], ["Si", 0.6025, 0.2651, 0.5042], ["Si", 0.1078, 0.656, 0.0936], ["Si", 0.3976, 0.9418, 0.7697], ["O", 0.8308, 0.3405, 0.946], ["Si", 0.7061, 0.8783, 0.2586], ["N", 0.8044, 0.7721, 0.2971], ["O", 0.0385, 0.7643, 0.4289], ["O", 0.2684, 0.6471, 0.4123], ["N", 0.0387, 0.6782, 0.9659], ["Si", 0.2494, 0.5713, 0.5243], ["O", 0.9684, 0.3584, 0.5224], ["Si", 0.258, 0.8754, 0.1523], ["Hf", 0.7391, 0.4703, 0.0257], ["Si", 0.3658, 0.3418, 0.5631], ["O", 0.8668, 0.1382, 0.8877], ["N", 0.1688, 0.9909, 0.0805], ["O", 0.0673, 0.3155, 0.1107], ["O", 0.9097, 0.0073, 0.5233], ["O", 0.9678, 0.1319, 0.1279], ["Si", 0.823, 0.8879, 0.0326], ["Hf", 0.167, 0.7368, 0.3153], ["O", 0.8462, 0.5931, 0.6406], ["Si", 0.1202, 0.4193, 0.1851], ["O", 0.7176, 0.5161, 0.2126], ["Si", 0.8375, 0.9292, 0.6152], ["O", 0.2492, 0.2332, 0.7936], ["O", 0.4697, 0.3126, 0.4698], ["N", 0.28, 0.4322, 0.4979], ["O", 0.7026, 0.932, 0.6063], ["Si", 0.2978, 0.081, 0.1201], ["O", 0.6777, 0.1799, 0.2688], ["N", 0.2135, 0.743, 0.1318], ["N", 0.5687, 0.8853, 0.2509], ["Si", 0.0219, 0.0031, 0.1338], ["Hf", 0.9799, 0.6742, 0.5744], ["O", 0.6301, 0.7505, 0.8593], ["O", 0.5515, 0.8669, 0.0215], ["Hf", 0.972, 0.2422, 0.9801], ["O", 0.4145, 0.374, 0.6885], ["N", 0.0847, 0.1581, 0.6661], ["O", 0.0371, 0.3157, 0.8411], ["O", 0.6045, 0.5529, 0.964], ["Si", 0.7765, 0.5486, 0.7535], ["Hf", 0.8582, 0.6091, 0.2629], ["Si", 0.1038, 0.7368, 0.848], ["Hf", 0.3544, 0.2814, 0.3183], ["Hf", 0.6665, 0.3498, 0.2558], ["Hf", 0.9128, 0.8804, 0.3839], ["N", 0.5331, 0.9457, 0.8015], ["N", 0.7459, 0.9361, 0.9215], ["N", 0.6922, 0.1112, 0.7743], ["Si", 0.7282, 0.1131, 0.3748], ["Hf", 0.9545, 0.253, 0.2587], ["O", 0.1079, 0.5568, 0.532], ["N", 0.293, 0.0207, 0.845], ["Si", 0.7962, 0.0331, 0.8313], ["N", 0.0222, 0.4281, 0.2916], ["N", 0.3376, 0.1815, 0.0237], ["O", 0.0409, 0.7183, 0.7256], ["O", 0.345, 0.8198, 0.7342], ["N", 0.2439, 0.8862, 0.2976], ["Hf", 0.5934, 0.0478, 0.6542], ["O", 0.6418, 0.3367, 0.074], ["O", 0.9557, 0.9301, 0.0382], ["O", 0.0276, 0.6707, 0.2118], ["O", 0.1231, 0.8724, 0.8714], ["Si", 0.1627, 0.9939, 0.9217], ["O", 0.3017, 0.2205, 0.5427], ["O", 0.8589, 0.1745, 0.3863], ["Si", 0.1084, 0.2079, 0.7971], ["Si", 0.6112, 0.8792, 0.9006], ["O", 0.0828, 0.2172, 0.3986], ["O", 0.8844, 0.5571, 0.0873], ["O", 0.4044, 0.0236, 0.6526], ["O", 0.5519, 0.0757, 0.1], ["N", 0.4854, 0.3071, 0.2254]]}, "structure_after_r2scan": {"lattice_angstrom": [[12.005, -0.119, -0.22], [-0.119, 11.918, -0.206], [-0.22, -0.206, 11.477]], "sites_fractional": [["N", 0.3688, 0.9482, 0.1157], ["O", 0.4607, 0.2179, 0.8513], ["O", 0.6329, 0.5657, 0.7194], ["N", 0.2839, 0.137, 0.2637], ["Si", 0.8918, 0.6375, 0.9583], ["Si", 0.3294, 0.699, 0.7557], ["Hf", 0.2458, 0.1077, 0.6377], ["Si", 0.5127, 0.9274, 0.1253], ["N", 0.0221, 0.9575, 0.2767], ["O", 0.4405, 0.6421, 0.8061], ["O", 0.864, 0.7986, 0.5652], ["Si", 0.5201, 0.306, 0.7621], ["O", 0.8595, 0.2053, 0.6679], ["O", 0.8302, 0.7519, 0.0011], ["Hf", 0.5278, 0.2107, 0.0759], ["Si", 0.5747, 0.6297, 0.8311], ["Hf", 0.9586, 0.1601, 0.5561], ["O", 0.8904, 0.5695, 0.4136], ["O", 0.7685, 0.9202, 0.1446], ["Hf", 0.1735, 0.0357, 0.3542], ["O", 0.5688, 0.242, 0.6443], ["Hf", 0.826, 0.4313, 0.4959], ["O", 0.7563, 0.9768, 0.352], ["Si", 0.3367, 0.1689, 0.8918], ["O", 0.8484, 0.3713, 0.3059], ["N", 0.6703, 0.3681, 0.4446], ["Hf", 0.1285, 0.3613, 0.4906], ["O", 0.1345, 0.5281, 0.1167], ["O", 0.2973, 0.643, 0.6292], ["O", 0.8724, 0.9642, 0.7493], ["N", 0.0948, 0.1201, 0.9116], ["O", 0.2688, 0.3795, 0.1906], ["O", 0.6255, 0.3555, 0.8365], ["Hf", 0.7739, 0.2691, 0.7964], ["O", 0.2266, 0.6835, 0.842], ["N", 0.6352, 0.1326, 0.4724], ["N", 0.8182, 0.5581, 0.8604], ["O", 0.7736, 0.4004, 0.6765], ["O", 0.1869, 0.0064, 0.5197], ["Si", 0.5937, 0.2646, 0.4995], ["Si", 0.0954, 0.6548, 0.0929], ["Si", 0.3971, 0.9539, 0.7646], ["O", 0.8373, 0.3404, 0.953], ["Si", 0.7016, 0.8725, 0.2555], ["N", 0.7951, 0.7692, 0.2988], ["O", 0.0303, 0.7688, 0.4367], ["O", 0.2407, 0.6492, 0.404], ["N", 0.033, 0.6718, 0.9567], ["Si", 0.2383, 0.5775, 0.5194], ["O", 0.9631, 0.3421, 0.5229], ["Si", 0.254, 0.8752, 0.1542], ["Hf", 0.7245, 0.4691, 0.0073], ["Si", 0.3697, 0.3552, 0.5643], ["O", 0.862, 0.1349, 0.9043], ["N", 0.169, 0.9929, 0.084], ["O", 0.0415, 0.332, 0.1289], ["O", 0.9104, 0.993, 0.5318], ["O", 0.9815, 0.136, 0.1469], ["Si", 0.8214, 0.8847, 0.0248], ["Hf", 0.151, 0.7527, 0.3159], ["O", 0.8375, 0.577, 0.6183], ["Si", 0.1404, 0.4161, 0.1912], ["O", 0.7125, 0.511, 0.1939], ["Si", 0.8319, 0.9196, 0.6205], ["O", 0.254, 0.2475, 0.8142], ["O", 0.4589, 0.3047, 0.4695], ["N", 0.2918, 0.4479, 0.4972], ["O", 0.7004, 0.9359, 0.6027], ["Si", 0.3022, 0.0767, 0.1284], ["O", 0.7069, 0.1839, 0.2505], ["N", 0.1979, 0.7476, 0.1313], ["N", 0.5666, 0.8709, 0.2431], ["Si", 0.0222, 0.0043, 0.1377], ["Hf", 0.9714, 0.6675, 0.5666], ["O", 0.6311, 0.7531, 0.8335], ["O", 0.538, 0.8535, 0.0057], ["Hf", 0.9729, 0.2404, 0.9889], ["O", 0.4243, 0.3794, 0.695], ["N", 0.0957, 0.1764, 0.6696], ["O", 0.0442, 0.3205, 0.8598], ["O", 0.5994, 0.5619, 0.9488], ["Si", 0.7645, 0.5318, 0.7277], ["Hf", 0.848, 0.615, 0.25], ["Si", 0.1028, 0.7377, 0.8472], ["Hf", 0.3588, 0.2918, 0.2985], ["Hf", 0.6751, 0.352, 0.2576], ["Hf", 0.9097, 0.88, 0.3844], ["N", 0.5322, 0.9523, 0.7944], ["N", 0.7357, 0.9378, 0.9212], ["N", 0.6905, 0.1163, 0.7752], ["Si", 0.7321, 0.1144, 0.3674], ["Hf", 0.9713, 0.2638, 0.2886], ["O", 0.106, 0.5435, 0.5463], ["N", 0.2918, 0.0323, 0.8387], ["Si", 0.7889, 0.0351, 0.8363], ["N", 0.0956, 0.3957, 0.3286], ["N", 0.3516, 0.1738, 0.0364], ["O", 0.0359, 0.7161, 0.7226], ["O", 0.3397, 0.8328, 0.7341], ["N", 0.2451, 0.8923, 0.3029], ["Hf", 0.5931, 0.05, 0.6468], ["O", 0.6532, 0.3261, 0.0717], ["O", 0.9493, 0.9381, 0.0345], ["O", 0.0125, 0.6759, 0.2083], ["O", 0.1227, 0.8747, 0.872], ["Si", 0.1627, 0.9986, 0.921], ["O", 0.2784, 0.2486, 0.5515], ["O", 0.8623, 0.1641, 0.3972], ["Si", 0.1153, 0.2182, 0.8096], ["Si", 0.6061, 0.8763, 0.89], ["O", 0.0797, 0.1916, 0.4135], ["O", 0.8715, 0.5594, 0.0734], ["O", 0.4052, 0.0392, 0.6494], ["O", 0.5568, 0.0569, 0.0978], ["N", 0.5027, 0.2899, 0.2299]]}, "run_times": ["r²SCAN and HSE06 on the channel's crystal in our DFT code (8 atoms): 8 s on 16 vCPUs (Intel Xeon).", "melt, quench and vibrations of the glass with PET-MAD, 6 runs (115 atoms): 2,382 to 3,202 s each on 4 vCPUs (AMD EPYC).", "r²SCAN relaxation of the glass in our DFT code, 6 runs (115 atoms): 391 to 958 s each on 16 vCPUs (Intel Xeon).", "levels of the glass in our DFT code, once with HSE06 and twice with dielectric-dependent PBE0, 6 runs (115 atoms): 568 to 1,178 s each on 16 vCPUs (Intel Xeon).", "melt and quench of the insulator on the channel with PET-MAD, 10 runs (288 atoms): 1,034 to 2,048 s each on 16 vCPUs (AMD EPYC, Intel Xeon).", "r²SCAN relaxation of the stack in our DFT code, 10 runs (384 atoms): 244 to 732 s each on 16 vCPUs (Intel Xeon)."]}